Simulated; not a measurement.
{"formula": "Dy2O2(CN2)", "space_group": "P-3m1", "property": "dielectric response", "method": {"name": "r²SCAN perturbation theory, at 0 K", "program": "our DFT code", "known_error": "In our tests against measurements, in r²SCAN, electronic permittivities of main-group and closed-shell compounds were typically 4% too high (65 crystals), and static ones under 20 were 4% off (85, mostly measured at room temperature); in oxides with 4f in the core, three electronic ones were within 7% and four static ones under 30 were 1 to 22% off."}, "notes": ["The indices and the reflectance, at normal incidence, hold well below the gap and above the vibrations, and the polarisability is by Clausius and Mossotti's relation. A single permittivity is a mean over directions, and the single index and the reflectance follow from the mean electronic permittivity. The principal indices are listed lowest first, and the birefringence is their spread.", "Tensors have x along a and y in the plane of a and b, and a Born tensor is that of the atom at its site's listed position, with a row for each direction of the field.", "The listed frequencies are harmonic, at Γ and transverse, with each degenerate set given once. Stability away from Γ wasn't calculated.", "The remaining notes are on the crystal's structure and ground state.", "Dy is calculated as trivalent, with its 4f electrons held in the core, so their moment and levels are left out. Its PAW file is pslibrary's, regenerated with an added f projector that was set by agreement with VASP.", "The gap in r²SCAN is usually too narrow, but the 4f levels that are left out, above all Pr's and Tb's, can really lie inside a wide gap, and make the real one narrower still."], "values": {"static_permittivity": 10.8, "electronic_permittivity": 3.83, "ionic_permittivity": 6.97, "refractive_index": 1.96, "principal_refractive_indices": [1.857, 1.857, 2.146], "birefringence": 0.289, "reflectance_below_the_gap": 0.105, "electronic_polarisability_Å3_per_formula_unit": 11.2, "static_permittivity_tensor": [[10.1, 0, 0], [0, 10.1, 0], [0, 0, 12.3]], "electronic_permittivity_tensor": [[3.45, 0, 0], [0, 3.45, 0], [0, 0, 4.61]], "born_charges_e": [{"site": "Dy", "mean": 3.85, "tensor": [[3.79, 0, 0], [0, 3.79, 0], [0, 0, 3.98]]}, {"site": "C", "mean": 1.56, "tensor": [[-0.15, 0, 0], [0, -0.15, 0], [0, 0, 4.97]]}, {"site": "O", "mean": -2.57, "tensor": [[-2.52, 0, 0], [0, -2.52, 0], [0, 0, -2.68]]}, {"site": "N", "mean": -2.06, "tensor": [[-1.2, 0, 0], [0, -1.2, 0], [0, 0, -3.79]]}], "infrared_active_frequencies_cm-1": [196, 258, 429, 454, 654, 2134], "permittivity_that_each_adds": [2.92, 1.75, 1.46, 0.67, 0.04, 0.14], "other_optical_frequencies_cm-1": [96, 194, 216, 485, 492, 1328], "highest_polar_longitudinal_frequency_cm-1": 2230}, "structure": {"cell": {"a": 3.705, "c": 8.156}, "sites": [["Dy", "2d", "1/3", "2/3", 0.3229], ["C", "1a", 0, 0, 0], ["O", "2d", "1/3", "2/3", 0.6026], ["N", "2c", 0, 0, 0.1504]], "relaxed_in": "r²SCAN", "starting_structure": "a calculated one from the Materials Project"}, "ground_state": {"method": "r²SCAN", "program": "our DFT code", "energy_above_hull_meV_per_atom": 0, "magnetic_order_without_4f_moments": "none"}, "notes_on_the_results": {"notes": ["Of the 6.97 that the ions add to the mean permittivity, 2.92 comes from the vibration at 196 cm⁻¹ (kinetic energy 59% N, 28% C and 12% Dy), 1.75 from that at 258 cm⁻¹ (57% N, 21% C and 15% Dy) and 1.46 from that at 429 cm⁻¹ (92% O). The polar vibrations' mean frequency, weighted by what each adds and taken over inverse squares, is 248 cm⁻¹.", "The lowest optical vibration's kinetic energy is 90% Dy, and the highest one's 71% C and 29% N.", "The structure's symmetry forbids piezoelectricity."]}, "run_times": {"this_property": ["Our DFT code, r²SCAN DFPT Γ-point phonons, permittivity and Born charges with their ground state (7 atoms, 108 k-points, 144-point k-mesh for the field's response in a reduced basis, 400-point k-mesh for the sum of the electric susceptibility): 1.9 min on 4 vCPUs (Intel Xeon)."]}}